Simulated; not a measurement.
{"formula": "C18H26CuN4O4S2", "space_group": "P-1", "property": "relaxed structure and formation energy", "method": {"name": "r²SCAN+rVV10", "program": "dft", "known_error": "On molecular and organic crystals with hydrogen in our tests, none with a Hubbard U, it put 14 formation energies 0.1 eV per atom below their measured enthalpies, and made volumes 5% too small, on average. Its competing phases and elements may have used any of our builds. Put on one zero, their energies agreed within 0.13 meV per atom in nine of ten, but about one magnetic run in fifty ended in another state."}, "notes": ["The hull is built from a list of measured and predicted phases of these elements, in the same method. Most of those were relaxed by a learned potential and then loosely by DFT, which in a few left the potential's cell as it was.", "In our tests the cohesive energies of 22 transition metals missed by 0.4 eV per atom on average, and a compound carries its elements' errors in proportion.", "The formation energy leaves out zero-point energy, which matters with so much hydrogen, and in our tests those of compounds rich in N–H bonds lay 0.06 to 0.19 eV per atom below their measured enthalpies.", "The cohesive energy is relative to free atoms, and not to free molecules.", "An organic compound can lie far above the hull and still keep, since its bonds change only over high barriers.", "The groups are judged by their atoms' distances, and leave out bonds to metals.", "A label such as N1 counts that element's sites, in the structure's order.", "The formation energy is relative to N₂ molecules, H₂ molecules, fcc Cu, graphite, O₂ molecules and orthorhombic S₈.", "Our list of phases has no other structure of this formula, so none was compared.", "Without a U, the gap in r²SCAN+rVV10 of a compound with moments on an open d shell can be several times too narrow.", "r²SCAN+rVV10 can choose the wrong magnetic order, or give one to a crystal that really has none."], "caution": "Some of these results are doubtful; see the notes after them.", "values": {"formation_energy_eV_per_atom": -0.199, "energy_above_hull_meV_per_atom": 198, "cohesive_energy_eV_per_atom": 4.57, "band_gap_eV": 1.78, "gap_is_direct": false, "least_direct_gap_eV": 2.07, "density_g_per_cm3": 1.68, "volume_Å3_per_atom": 8.83, "magnetic_order": "ferromagnetic", "kind_of_order_is_decided_in_this_method": false, "net_moment_μB_per_formula_unit": 1.0, "covalent_groups_of_non_metals_per_formula_unit": {"C9H13N2O2S": 2}, "dimensions_of_bonding": 0, "is_polar": false, "nearest_neighbours_Å": {"N–H": 1.02, "H–C": 1.08, "C–C": 1.39, "O–S": 1.46, "N–C": 1.47, "N–Cu": 1.99}, "neighbours": {"N1": "2 H at 1.02 Å (106° apart), 1 C at 1.47 Å and 1 Cu at 1.99 Å (C–N–Cu 106°)", "N2": "1 C at 1.47 Å, 1 S at 1.57 Å (C–N–S 113°) and 1 Cu at 2.02 Å", "H1": "1 N at 1.02 Å, facing 1 O at 1.98 Å (N–H···O 143°)", "H2, H3, H4, H5, H7, H8, H9, H10, H11, H12 and H13": "1 C at 1.08 to 1.10 Å", "H6": "1 N at 1.02 Å, facing 1 O at 2.50 Å (N–H···O 141°)", "Cu": "4 N (2 at 1.99 and 2 at 2.02 Å) and 2 O at 2.58 Å", "C1": "3 C (1 at 1.39, 1 at 1.40 and 1 at 1.50 Å)", "C2, C4, C7 and C9": "1 H at 1.08 Å and 2 C at 1.39 to 1.40 Å (C–C–C 119 to 121°)", "C3": "3 H (2 at 1.09 and 1 at 1.10 Å) and 1 C at 1.50 Å", "C5 and C8": "2 H at 1.09 to 1.10 Å (107 to 109° apart), 1 N at 1.47 Å and 1 C at 1.51 Å (N–C–C 107°)", "C6": "2 C at 1.39 and 1.40 Å (120° apart) and 1 S at 1.78 Å", "O1": "1 S at 1.46 Å", "O2": "1 S at 1.46 Å and 1 Cu at 2.58 Å (S–O–Cu 123°)", "S": "2 O at 1.46 Å, 1 N at 1.57 Å and 1 C at 1.78 Å"}, "shortest_distances_of_other_pairs_Å": {"Cu–C": 2.78}, "lowest_mixture_of_other_formulas": [{"formula": "C", "share_of_atoms": 0.312}, {"formula": "(NH4)2S", "space_group": "Fm-3m", "share_of_atoms": 0.267, "formation_energy_eV_per_atom": -0.377, "structure_is_from": "OQMD"}, {"formula": "NH3·H2O", "space_group": "Pbca", "share_of_atoms": 0.17, "formation_energy_eV_per_atom": -0.675}, {"formula": "H2O", "space_group": "R-3", "share_of_atoms": 0.145, "formation_energy_eV_per_atom": -1.067, "structure_is_from": "the Materials Project"}, {"formula": "CH4", "space_group": "I-43m", "share_of_atoms": 0.076, "formation_energy_eV_per_atom": -0.258, "structure_is_from": "the Materials Project"}, {"formula": "Cu3S2", "space_group": "P-42_1m", "share_of_atoms": 0.03, "formation_energy_eV_per_atom": -0.267, "structure_is_by_analogy": true}], "energy_above_that_mixture_meV_per_atom": 198}, "structure": {"cell": {"a": 5.476, "b": 7.681, "c": 12.61, "alpha": 75.69, "beta": 86.37, "gamma": 70.91}, "sites": [["N", "2i", 0.1051, 0.7937, 0.921], ["N", "2i", 0.2547, 0.0944, 0.8984], ["H", "2i", 0.0339, 0.269, 0.0749], ["H", "2i", -0.0179, 0.982, 0.7706], ["H", "2i", 0.0653, 0.2001, 0.5988], ["H", "2i", 0.1662, 0.4979, 0.1614], ["H", "2i", 0.3676, 0.1687, 0.5344], ["H", "2i", 0.2663, 0.6904, 0.9583], ["H", "2i", 0.2401, 0.7742, 0.7605], ["H", "2i", 0.1871, 0.0196, 0.5273], ["H", "2i", 0.3827, 0.2637, 0.3283], ["H", "2i", 0.3337, 0.6256, 0.5036], ["H", "2i", 0.3791, 0.0668, 0.7373], ["H", "2i", 0.4449, 0.6042, 0.3269], ["H", "2i", 0.4566, 0.125, 0.1551], ["Cu", "1a", 0, 0, 0], ["C", "2i", 0.0395, 0.303, 0.4242], ["C", "2i", 0.056, 0.4687, 0.2343], ["C", "2i", 0.1717, 0.1658, 0.5265], ["C", "2i", 0.1768, 0.3381, 0.3283], ["C", "2i", 0.1628, 0.8798, 0.8088], ["C", "2i", 0.2088, 0.4358, 0.7653], ["C", "2i", 0.2246, 0.5997, 0.5773], ["C", "2i", 0.3542, 0.98, 0.8178], ["C", "2i", 0.3491, 0.4699, 0.6712], ["O", "2i", 0.2914, 0.3523, 0.9758], ["O", "2i", 0.361, 0.789, 0.1419], ["S", "2i", 0.3652, 0.2627, 0.8842]], "relaxed_in": "r²SCAN+rVV10", "before_relaxation": {"source": "a measured one from the Crystallography Open Database", "space_group": "P-1", "cell": {"a": 5.65, "b": 7.841, "c": 13.288, "alpha": 73.02, "beta": 84.91, "gamma": 69.45}, "sites": [["N", "2i", 0.1151, 0.7882, 0.9343], ["N", "2i", 0.2419, 0.0933, 0.8957], ["H", "2i", 0.0098, 0.2583, 0.065], ["H", "2i", 0.0292, 0.941, 0.7842], ["H", "2i", 0.0316, 0.0972, 0.5666], ["H", "2i", 0.1494, 0.4993, 0.1872], ["H", "2i", 0.1869, 0.2261, 0.5709], ["H", "2i", 0.2483, 0.6943, 0.9703], ["H", "2i", 0.2681, 0.7566, 0.7961], ["H", "2i", 0.298, 0.0652, 0.5145], ["H", "2i", 0.3387, 0.2766, 0.3414], ["H", "2i", 0.3385, 0.6286, 0.5197], ["H", "2i", 0.3563, 0.0521, 0.7529], ["H", "2i", 0.4722, 0.5941, 0.326], ["H", "2i", 0.481, 0.1112, 0.1535], ["Cu", "1a", 0, 0, 0], ["C", "2i", 0.0188, 0.3019, 0.4261], ["C", "2i", 0.0516, 0.4737, 0.2459], ["C", "2i", 0.1434, 0.1634, 0.5296], ["C", "2i", 0.165, 0.3402, 0.3383], ["C", "2i", 0.1812, 0.861, 0.8259], ["C", "2i", 0.208, 0.4312, 0.7587], ["C", "2i", 0.2407, 0.603, 0.5785], ["C", "2i", 0.349, 0.9734, 0.8237], ["C", "2i", 0.3541, 0.4696, 0.6709], ["O", "2i", 0.2704, 0.3508, 0.9606], ["O", "2i", 0.3789, 0.7998, 0.1431], ["S", "2i", 0.3515, 0.2579, 0.8774]]}}, "measured": ["The calculation began from the structure of COD 2211423 (Acta Crystallographica E, 2006, doi:10.1107/S1600536806046381)."], "notes_on_the_results": {"notes": ["DFT reaches this structure both by itself and after a learned potential has taken the relaxation's first steps. No distortion of lower symmetry was looked for, except any that an order of spins or orbitals brings, so the crystal may be unstable against one.", "The lowest orders that were compared lie within 1 meV per magnetic atom of each other, so in this method the crystal would order only below about 10 K, if at all, unless other pairs of spins couple more strongly.", "Its volume ends 8% smaller than in the measured structure from which it began. The calculation leaves out thermal and zero-point expansion.", "Through its 4 N and 2 O, Cu shares corners with 4 S. Through its 1 N and 2 O, S shares corners with 2 Cu. That count leaves out C.", "The strongest bonds, judged by their lengths, form separate CuC₁₈O₄N₄H₂₆S₂ groups, and the shortest contact between those is H–H at 2.19 Å. Between atoms other than H it is Cu–O at 2.58 Å.", "The magnetic order is undecided, since the lowest states are too close to rank with confidence.", "The band gap runs from the top of the valence bands at the zone-boundary point k = (0.5, 0.5, 0) in the majority spin to the bottom of the conduction bands at Γ in the other. The least direct gap within one spin lies at a point near k = (0.42, 0.7, 0.25). Here k is in the reciprocal axes of the conventional cell."]}, "run_times": {"relaxation_and_ground_state": ["The learned potential PET-MAD, first guess at the structure, which DFT may not use (55 atoms): 52 s on 4 vCPUs (AMD EPYC).", "r²SCAN+rVV10 single point, 17 runs: from 7 s (55 atoms, 18 k-points, light settings) to 18 s (55 atoms, 24 k-points, spin-polarised) on 16 vCPUs, summing to 3.4 min.", "r²SCAN+rVV10 relaxation, 6 runs (spin-polarised): from 16 s (55 atoms, 24 k-points, 2 steps) to 2.3 min (55 atoms, 96 k-points, 2 steps) on 16 vCPUs, summing to 5.7 min.", "r²SCAN+rVV10 single point with band energies, 2 runs (55 atoms, 96 k-points, spin-polarised): 73 s (bands at 53 k-points) and 1.9 min (bands at 87 k-points) on 16 vCPUs.", "Together these used 3.3 vCPU-hours."]}}